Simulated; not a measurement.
{"formula": "Y2ScFe9", "space_group": "R-3m", "property": "magnetic moments under pressure", "method": {"name": "r²SCAN, from cells of slightly less and more volume with the shape and atoms relaxed, at 0 K", "program": "dft", "known_error": "In our tests of r²SCAN on three strongly magnetic metals, the net moment's fall with pressure was within 12% of the measured one in two of them, but three times too small in YFe₂, and in 29 crystals whose d ln m/d ln V was 1 or more, another meta-GGA found no magnetic order in half, and typically differed by a factor of two in the rest."}, "notes": ["The remaining notes are on the crystal's structure and ground state.", "r²SCAN puts the magnetic metals Cr, Fe and Co too low in energy beside many of their compounds, so one that has been made can seem unstable, most of all where that element is among its competing phases.", "r²SCAN can give a metal moments that are too large, or that the real one lacks, and can choose the wrong order."], "structure": {"cell": {"a": 5.119, "c": 24.295}, "sites": [["Y", "6c", 0, 0, 0.1412], ["Sc", "3a", 0, 0, 0], ["Fe", "3b", 0, 0, 0.5], ["Fe", "6c", 0, 0, 0.3326], ["Fe", "18h", 0.1676, 0.8324, 0.2537]], "relaxed_in": "r²SCAN", "starting_structure": "a calculated one from the Alexandria database"}, "values": {"log_moment_slope_with_log_volume": 0.77, "hydrostatic_bulk_modulus_GPa": 110}, "ground_state": {"method": "r²SCAN", "program": "dft", "energy_above_hull_meV_per_atom": 70, "magnetic_order": "ferrimagnetic"}, "notes_on_the_results": {"notes": ["With 2% less and more volume (steps of 0.02 in ln V), and the shape and atoms relaxed, in the same magnetic order, the pressure changes by +2.28 and −2.11 GPa, which is a bulk modulus of 110 GPa. Each 1% of volume changes a by 0.36% and c by 0.28%.", "The integral of the spin density's size, which is 2.39 μB per atom, changes by −1.55% when squeezed and by +1.52% when stretched, so d ln m/d ln V is 0.77. The net moment changes by −0.187 and +0.180 μB per formula unit."]}, "run_times": {"this_property": ["r²SCAN relaxation in a fixed cell, 5 runs (12 atoms, 500 k-points, spin-polarised): from 18 s (1 step) to 60 s (4 steps) on 16 vCPUs (Intel Xeon), summing to 3.2 min."]}}